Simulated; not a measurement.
{"formula": "MoSb4O12", "space_group": "I4/mmm", "property": "effective masses", "method": {"name": "r²SCAN+U without spin–orbit coupling or phonons, as the bare bands' conductivity masses, averaged over each edge's carriers at 300 K", "program": "The DFT code and BoltzTraP2 26.3.1"}, "notes": ["A carrier's mass is the harmonic mean over directions.", "The distance to the next band is the least at one k-point, among the states within 0.1 eV of the edge.", "Spin–orbit coupling on its heavy atoms can change the masses markedly.", "The moments are held in their order, which a real crystal may have lost at 300 K. Another order, even of nearly the same energy, can halve or double a heavy mass.", "These masses can depend strongly on the U, and with the same U two codes differed by a quarter in one of our tests. Real carriers in such a crystal may hop as small polarons, which are left out.", "The remaining notes are on the crystal's structure and ground state.", "The gap in r²SCAN+U may be too narrow, but a U on Mo or W can also open a gap in a crystal that is really a metal.", "r²SCAN+U can choose the wrong magnetic order, or give one to a crystal that really has none."], "caution": "Some of these results are doubtful; see the notes after them.", "values": {"electron_mass_mₑ": 0.48, "electron_masses_by_direction_mₑ": {"in the ab plane": 0.51, "along c": 0.43}, "electron_density_of_states_mass_mₑ": 0.47, "effective_density_of_conduction_states_at_300_K_per_cm3": 8e+18, "distance_to_the_next_conduction_band_of_its_spin_eV": 0.83, "hole_mass_mₑ": 4.3, "hole_masses_by_direction_mₑ": {"in the ab plane": 6.5, "along c": 2.6}, "hole_density_of_states_mass_mₑ": 8.2, "effective_density_of_valence_states_at_300_K_per_cm3": 5.9e+20, "distance_to_the_next_valence_band_of_its_spin_eV": 0.0}, "structure": {"cell": {"a": 7.67, "c": 7.271}, "sites": [["Mo", "2a", 0, 0, 0], ["Sb", "8f", 0.25, 0.25, 0.25], ["O", "8h", 0.3087, 0.3087, 0], ["O", "16n", 0, 0.232, 0.1749]], "relaxed_in": "r²SCAN+U (U = 2.7 eV on Mo)", "starting_structure": "a calculated one from the Alexandria database"}, "ground_state": {"method": "r²SCAN+U", "program": "dft", "energy_above_hull_meV_per_atom": 72, "magnetic_order": "antiferromagnetic"}, "notes_on_the_results": {"notes": ["The magnetic cell is twice as large as the crystal's primitive cell. That folds the bands, so the next band can be the same one, brought from another wavevector."], "on_the_method": {"known_error": "We have no test on magnets or on bands as narrow as its holes', whose masses depend strongly on the functional and the U, and whose real carriers often hop as small polarons."}}, "run_times": {"this_property": ["r²SCAN+U single point with band energies, 7 runs (34 atoms, 108 k-points, spin-polarised): from 21 s (bands at 1 k-point) to 2.2 min (bands at 320 k-points) on 16 vCPUs (AMD EPYC), summing to 10 min.", "BoltzTraP2, band interpolation and Boltzmann transport (34 atoms, 28 bands, 585 irreducible k-points): 25 s on 4 vCPUs (Intel Xeon).", "Together these used 2.7 vCPU-hours."]}}